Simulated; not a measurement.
{"molecule": "Ni(CO)(N2)", "what": "The cross section and rate for the ionisation of carbonyl(dinitrogen)nickel by electrons, with its polarisability, in the gas", "formula": "CN2NiO", "ligands": {"CO": "carbonyl", "N2": "dinitrogen"}, "about": "Each species is calculated as one molecule in vacuum, in its lowest form found. Molecules are chosen to fill series, and some have never been made.", "series": ["The ions of M(CO)(N2), in the gas", "The ions of Ni(CO)L (L neutral), in the gas", "The ions of Ni(CO)ₙ(N2), in the gas"], "method": {"structure": "The lowest form found of the neutral, a singlet, from starts that the learned potential OrbMol-v2 proposed. It was relaxed in ωB97X-D3(BJ), in PySCF.", "cross_section": "The binary-encounter-Bethe (BEB) model of Kim and Rudd (Phys. Rev. A 50, 3954), a formula with no fitted constant, on the binding and kinetic energies of Hartree–Fock orbitals from PySCF 2.15.1. Those are in def2-TZVP. The level with the largest share (99%) of the orbital that ωB97X-D3(BJ)'s ion lacks is moved to ωB97M-V's vertical ionisation energy, as is any that lies above that, and the others keep Hartree–Fock's energies, which are often too deep. The rates depend strongly on those levels, so they're rougher than the peak. It's the total over all the ions that a collision gives, but leaves out excitation followed by autoionisation. Orbitals of like energies are listed together. Atoms beyond Ne have that basis uncontracted, and SBKJC core potentials, after Huo and Kim (Chem. Phys. Lett. 319, 576). Ionisation from those cores is left out.", "on_G₀W₀'s_levels": "The same sum, on ωB97X-D3(BJ)'s orbitals in that basis, with their binding energies from PySCF's G₀W₀ (density-fitted, by analytic continuation), and with no level moved. Each estimates a band of the photoelectron spectrum, without spin–orbit coupling, though beyond about 20 eV a real band often breaks up into satellites. Levels that DFT puts deeper than 40 eV only keep DFT's energies, and are marked so. A level's make-up is Löwdin's, in the free atoms' orbitals.", "dipole_and_polarisability": "ωB97M-V without its VV10 term, in PySCF, with all electrons in x2c-TZVPPall and diffuse functions. The polarisability is the electronic part alone, from the dipole in small static fields."}, "checks_against_measurements": ["On 1 measured peak cross section of a transition metal's compound, BEB on Hartree–Fock's levels is off by 0.30 Å² (2.0%), but that is too few to judge. BEB on G₀W₀'s levels is off by 9.7%.", "The rates, and the cross sections away from the peak, aren't checked.", "On 23 measured first photoelectron bands of transition metals' compounds (mostly closed shells), G₀W₀ is off by a mean of 0.25 eV (2.6%) and at most 0.7 eV, which passes the limit of 5% that was set beforehand. Their deeper levels aren't checked.", "On 16 measured polarisabilities (of hydrides, halides, three metallocenes and OsO4), ωB97M-V is off by a mean of 0.31 Å³ (3.6%), which passes the limit of 6% that was set beforehand, as do its trends. It had no case like this one, so this counts as unchecked."], "doubts": ["Some of these results are doubtful; see the notes after them."], "vertical_ionisation_energy_eV": {"ωB97M-V": 7.3, "PBE0-D3(BJ)": 7.48, "r²SCAN-D4": 8.07, "B2GP-PLYP-D3(BJ)": 8.86, "CCSD(T)": 7.83}, "Hartree–Fock_orbitals_[binding_eV,kinetic_eV,electrons]": [[7.9, 145.5, 2, "moved to the ionisation energy"], [10.4, 197.6, 4], [10.8, 225.4, 4], [17.2, 55.2, 6], [17.9, 46.4, 4], [19.0, 58.7, 2], [21.7, 70.6, 2], [23.3, 63.6, 2], [40.9, 77.9, 2], [41.1, 69.7, 2], [83.5, 125.1, 6], [129.3, 66.0, 2], [309.3, 436.2, 2], [427.8, 602.1, 4], [562.0, 794.4, 2]], "BEB_cross_section_Å²": {"8 eV": 0.0569, "10 eV": 0.231, "12 eV": 0.542, "15 eV": 1.08, "20 eV": 2.16, "30 eV": 4.63, "50 eV": 7.25, "70 eV": 8.31, "100 eV": 8.78, "200 eV": 8.08, "500 eV": 5.48, "1000 eV": 3.56}, "its_peak": {"eV": 110, "Å²": 8.8}, "BEB_rate_coefficient_for_Maxwellian_electrons_m³_per_s": {"kT = 2 eV": {"value": 3.1e-16, "with_the_methods'_highest_and_lowest_ionisation_energies": [1.6e-16, 3.1e-16]}, "kT = 3 eV": {"value": 1.7e-15, "with_the_methods'_highest_and_lowest_ionisation_energies": [1.2e-15, 1.7e-15]}, "kT = 5 eV": {"value": 9.4e-15, "with_the_methods'_highest_and_lowest_ionisation_energies": [7.6e-15, 9.4e-15]}, "kT = 10 eV": {"value": 4.8e-14, "with_the_methods'_highest_and_lowest_ionisation_energies": [4.4e-14, 4.8e-14]}}, "on_G₀W₀'s_levels": {"G₀W₀_levels_[binding_eV,kinetic_eV,electrons,make-up]": [[7.3, 163.5, 2, "68% Ni 3d, 29% Ni 4s"], [7.3, 227.0, 4, "99% Ni 3d"], [7.9, 192.2, 4, "84% Ni 3d"], [15.0, 59.3, 2, "29% C 2s, 25% C 2p"], [15.7, 55.2, 4, "67% O 2p, 29% C 2p"], [16.6, 60.7, 2, "52% N 2p, 29% N 2s"], [17.1, 47.8, 4, "95% N 2p"], [18.9, 70.4, 2, "51% O 2p, 21% C 2s"], [20.4, 64.7, 2, "45% N 2s, 43% N 2p"], [34.7, 79.0, 2, "58% O 2s"], [35.3, 70.8, 2, "68% N 2s, 28% N 2p"], [71.9, 125.0, 6, "100% Ni 3p", "DFT's"], [112.7, 65.8, 2, "98% Ni 3s", "DFT's"], [282.6, 435.4, 2, "99% C 1s", "DFT's"], [395.9, 601.2, 4, "100% N 1s", "DFT's"], [525.1, 793.7, 2, "100% O 1s", "DFT's"]], "BEB_cross_section_Å²": {"8 eV": 0.132, "10 eV": 0.743, "12 eV": 1.32, "15 eV": 2.05, "20 eV": 3.7, "30 eV": 6.66, "50 eV": 9.61, "70 eV": 10.7, "100 eV": 11.2, "200 eV": 10.1, "500 eV": 6.82, "1000 eV": 4.41}, "its_peak": {"eV": 103, "Å²": 11.2}, "BEB_rate_coefficient_for_Maxwellian_electrons_m³_per_s": {"kT = 2 eV": 7.4e-16, "kT = 3 eV": 3.7e-15, "kT = 5 eV": 1.7e-14, "kT = 10 eV": 7.3e-14}, "agreement": "Its first level, at 7.31 eV, is within 1% of ωB97M-V's vertical ionisation energy without its spin–orbit shift. Its peak is 27% above that on Hartree–Fock's levels, and its rate at kT = 3 eV is 112% above theirs."}, "in_ωB97M-V": {"dipole_moment_D": 1.68, "mean_polarisability_Å³": 9.82}, "atoms_in_ωB97X-D3(BJ)_Å": "Ni 0.000 0.000 0.000; C -0.982 -1.377 -0.403; O -1.624 -2.279 -0.668; N 1.046 1.446 0.418; N 1.672 2.310 0.668", "notes_on_the_results": {"doubts": ["ωB97M-V is 0.53 eV from CCSD(T) for the vertical ionisation energy, so the main value is unsure.", "CCSD(T) is unsure, since its triples move it by 0.95 eV for the vertical ionisation energy.", "The double hybrid lies 0.79 eV outside the other functionals' range for the vertical ionisation energy. Either side may be wrong, as where one determinant describes a species badly."]}, "run_times": ["ωB97X-D3(BJ) relaxations of a neutral species, with its vibrations, and its single points in four functionals and with spin–orbit coupling, and its ions at that structure, its Hartree–Fock orbitals and its dipole in small fields, in PySCF (5 atoms): 546 s on 4 vCPUs (AMD EPYC).", "ωB97X-D3(BJ) single points of a neutral and its cation, with the neutral's Hartree–Fock orbitals and G0W0 levels, in PySCF (5 atoms): 53 s on 4 vCPUs (Intel Xeon)."]}